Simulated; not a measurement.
{"formula": "Sc5Rh3", "space_group": "P6_3/mcm", "property": "Bader charges", "method": {"name": "r²SCAN, with Bader's analysis of the density", "program": "our DFT code", "known_error": "In our tests on over 100 crystals, our DFT code's and VASP's mean charges of an element differed by 0.01 e in the median, and by about 0.3 e at most, in perchlorates, where our DFT code's match a calculation with all the electrons."}, "notes": ["Sites are numbered by element in the order of the structure's list, and are given only where an element's atoms differ by 0.05 e or more.", "A Bader charge is not an oxidation state: in a salt it's usually smaller, and in an alloy it also counts how the atoms share the space.", "Our own script averages the atoms' charges, and gives any maximum of the density on a bond between two like atoms of a non-metal or metalloid to those atoms.", "Electrons between the atoms, as in an electride, count as an atom's unless the density has a maximum there."], "values": {"mean_charges_e": {"Sc": 1.34, "Rh": -2.24}, "charges_of_unlike_sites_e": {"Sc1": 1.43, "Sc2": 1.28}, "mean_basin_volumes_Å3": {"Sc": 12.8, "Rh": 28.8}}, "structure": {"cell": {"a": 7.758, "c": 5.774}, "sites": [["Sc", "4d", "1/3", "2/3", 0], ["Sc", "6g", 0.242, 0, 0.25], ["Rh", "6g", 0.5934, 0, 0.25]], "relaxed_in": "r²SCAN", "starting_structure": "a calculated one from the Alexandria database"}, "ground_state": {"method": "r²SCAN", "program": "our DFT code", "energy_above_hull_meV_per_atom": 42, "magnetic_order": "none"}, "run_times": {"this_property": ["Our DFT code, r²SCAN single point with Bader charges (16 atoms, 441 k-points): 82 s on 4 vCPUs (Intel Xeon)."]}}